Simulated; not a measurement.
{"formula": "Cs2LiAsS4", "space_group": "Fddd", "property": "band gap", "method": {"name": "HSE06, without phonons or spin–orbit coupling, but for the values that name the coupling", "program": "dft", "known_error": "In our tests on 150 semiconductors to which it gave 1 to 4 eV, HSE06 missed the measured gap by 0.3 eV on average, and was up to about 1 eV too narrow in ionic ones."}, "structure": {"origin_choice": 2, "cell": {"a": 5.879, "b": 13.419, "c": 24.481}, "sites": [["Cs", "16g", 0.125, 0.125, 0.3015], ["Li", "8a", 0.125, 0.125, 0.125], ["As", "8b", 0.125, 0.125, 0.625], ["S", "32h", 0.0937, 0.2823, 0.8248]], "relaxed_in": "r²SCAN+rVV10", "starting_structure": "a calculated one from the Alexandria database"}, "values": {"band_gap_eV": 3.27, "gap_type": "direct", "valence_top_at": "Γ", "conduction_bottom_at": "Γ", "least_direct_gap_eV": 3.27, "band_gap_with_spin_orbit_eV": 3.27}, "ground_state": {"method": "r²SCAN+rVV10", "program": "dft", "energy_above_hull_meV_per_atom": 30, "band_gap_eV": 2.44, "magnetic_order": "none"}, "notes_on_the_results": {"notes": ["Spin–orbit coupling doesn't change the gap in r²SCAN on this structure, and so is taken not to change HSE06's.", "The remaining notes are on the crystal's structure and ground state.", "The crystal lies 30 meV per atom above another structure of this formula, one from our own calculations in space group Fddd too but with its atoms arranged differently."]}, "run_times": {"this_property": ["HSE06 single point with band energies (16 atoms, 24 k-points, bands at 2 k-points): 42 s on 16 vCPUs (Intel Xeon).", "r²SCAN single point, 2 runs (16 atoms): 17 s (20 k-points) and 33 s (80 k-points) on 4 vCPUs (Intel Xeon).", "r²SCAN single point with band energies (16 atoms, 20 k-points, bands at 63 k-points): 24 s on 16 vCPUs (Intel Xeon).", "r²SCAN single point with band energies, 2 runs (16 atoms, 20 k-points): 29 s (bands at 19 k-points) and 30 s (bands at 21 k-points) on 4 vCPUs (Intel Xeon).", "r²SCAN+SOC single point with band energies (16 atoms, 20 k-points, with a search for the band edges over many further k-points): 42 s on 16 vCPUs (Intel Xeon).", "Together these used 36 vCPU-minutes.", "Of these, the runs added for a study of the band edges with spin–orbit coupling (methods run: r²SCAN, r²SCAN+SOC) used 25 vCPU-minutes.", "A calculation may also rest on runs that weren't added for it."]}}